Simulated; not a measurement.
{"material": "amorphous Ge₄₂S₅₈", "nominal_atomic_percent": {"Ge": 42.0, "S": 58.0}, "how_its_cells_were_made": "A learned potential (a NEP) cooled 6 melts of about 100 atoms (starting temperature 1200 K) at 0.7 K/ps, under 0.3 GPa, and another, PET-MAD, annealed them. VASP, in r²SCAN+rVV10 without spin, then relaxed each glass's atoms and volume at 0 K. The melts were cooled under a load, which was chosen to bring six trial glasses near their measured densities. So fast a quench leaves more disorder than a real glass has, and the composition may really crystallise or unmix.", "cells": 6, "density": {"method": "The volume that VASP's r²SCAN+rVV10 gave after the learned potential's quench.", "known_error": "It was about 4% under the measured density in 32 chalcogenide glasses and films.", "g_per_cm3": 3.24}, "thermal_conductivity": {"method": "Calculated by the harmonic theory of Allen and Feldman, in r²SCAN+rVV10 without spin, by our plane-wave PAW DFT code. That relaxed each cell's atoms again at its volume, to 0.003 eV/Å, and found its force constants by perturbation theory, at 300 eV and Γ. They were interpolated to 4×4×4 wavevectors, with the long-ranged forces of the Born charges. A mode's diffusivity sums its couplings to the others by the heat flux, and we gave that sum's delta function a Gaussian's standard deviation of 0.57 to 0.59 meV, which is four spacings of the lower half of the modes. The modes have Bose–Einstein statistics, and the structure is frozen at every temperature. Anharmonicity, the long free paths of sound waves, any electrons' heat and a film's interfaces are left out.", "known_error": "It usually reads low, and it failed its check on changes. For about 35 chalcogenide glasses and films at room temperature, it gave a median of about 0.75 of the measured value, and 0.6 to 1.15 for eight in ten. Most bulk selenides read about 0.7, as did Ge₂Sb₂Te₅, the best-measured film, while one laboratory's films and two Te-rich glasses mostly read high. It followed the changes among bulk Ge–Ga–Se glasses, but among like tellurides it did worse than assuming none. Other temperatures are unchecked, and many such glasses soften or crystallise below 600 K.", "numerical_tests": "In tests on about ten chalcogenide cells, another k-point moved the value at 300 K by up to 4%, and the recommended 500 eV by about 1% at most. Leaving out the Born charges' forces lowered it by 2 to 6%. VASP's force constants, with our own sum, gave 7% more in one cell. Twice the atoms moved GeSe₂'s by −1 ± 3%.", "cautions": ["Some of these results are doubtful; see the notes after them."], "at_300_k_w_per_m_k": 0.238, "its_standard_error_over_the_cells": 0.008, "by_cell_at_300_k_w_per_m_k": {"1": 0.252, "2": 0.237, "3": 0.203, "4": 0.255, "5": 0.242, "6": 0.238}, "thermal_diffusivity_at_300_k_mm2_per_s": 0.161, "by_temperature_w_per_m_k": {"100 K": 0.189, "150 K": 0.214, "200 K": 0.226, "250 K": 0.234, "300 K": 0.238, "400 K": 0.243, "500 K": 0.245, "600 K": 0.246}, "notes_on_the_results": {"cautions": ["In cell 3, some interpolated modes away from Γ are imaginary, and are left out."]}}, "minimum_thermal_conductivity": {"method": "Cahill and Pohl's formula, for comparison, with the speeds of sound from Voigt's averages of VASP's r²SCAN+rVV10 elastic constants. For those a learned potential proposed how the ions follow a strain.", "known_error": "It reads high. For about 35 chalcogenides, the value at 300 K was a median 1.3 times the measured one, and 1.1 to 2.1 for eight in ten. Such cells' Young's moduli average about 14% under the measured ones, so the speeds are probably a little low.", "longitudinal_and_transverse_speeds_km_per_s": [3.12, 1.78], "at_300_k_w_per_m_k": 0.42, "at_high_temperature_w_per_m_k": 0.43}, "thermodynamics": {"method": "Our harmonic sums over the same r²SCAN+rVV10 modes of our DFT code, at constant volume.", "known_error": "They weren't checked against measurements. They leave out anharmonicity, expansion, the glass transition and the configurational entropy.", "heat_capacity_j_per_g_k": {"100 K": 0.273, "150 K": 0.357, "200 K": 0.407, "250 K": 0.438, "300 K": 0.456, "400 K": 0.477, "500 K": 0.488, "600 K": 0.494}, "vibrational_entropy_at_300_k_j_per_k_and_mole_of_atoms": 31.8, "zero_point_energy_mev_per_atom": 39.2}, "vibrations": {"method": "Our sums over the same harmonic r²SCAN+rVV10 modes and Allen–Feldman diffusivities of our DFT code, with the cells pooled. A participation ratio is 1 where all atoms share a mode's energy equally.", "known_error": "They weren't checked against measurements. In four cells of various glasses, VASP's wavenumbers agreed within about 5 cm⁻¹ (root mean square). So small a cell describes the lowest band poorly, and overstates a localised mode's participation ratio.", "columns": ["per cent of the modes", "their mean diffusivity in mm²/s", "per cent of the conductivity at 300 K", "their mean participation ratio at Γ", "per cent of the infrared intensity at Γ, by the Born charges of every cell"], "by_wavenumber_per_cm": {"0 to 50": [7.0, 0.507, 24.6, 0.43, 0.9], "50 to 100": [17.0, 0.279, 32.5, 0.44, 3.0], "100 to 150": [18.5, 0.167, 20.8, 0.42, 6.7], "150 to 200": [12.1, 0.107, 8.5, 0.32, 7.0], "200 to 250": [6.5, 0.044, 1.8, 0.13, 8.1], "250 to 300": [6.6, 0.036, 1.4, 0.09, 14.1], "300 to 350": [11.3, 0.054, 3.5, 0.16, 25.7], "350 to 400": [13.5, 0.075, 5.4, 0.19, 24.5], "400 to 450": [7.3, 0.044, 1.6, 0.13, 9.6], "450 to 500": [0.2, 0.003, 0.0, 0.03, 0.3]}}, "dielectric_response": {"method": "Perturbation theory in r²SCAN+rVV10 by our DFT code, on one shifted k-point, with the ions' part from the harmonic modes at Γ. One soft mode can dominate that part in a cell, so these are medians over every cell.", "known_error": "These weren't checked against measurements, and defect levels in a quenched cell's gap can inflate them. In 99 chalcogenide cells the electronic constant was a median 6% above that of a method in VASP, and the static one 9%. In cell 4, the program warned that the k-points may be too few for this response.", "electronic_dielectric_constant": 6.6, "static_dielectric_constant": 12.7, "mean_born_charges_e": {"Ge": 2.32, "S": -1.68}}, "run_times": ["r²SCAN+rVV10 relaxation, perturbation theory with a field and Allen–Feldman sums in our DFT code, 6 runs (100 atoms): 503 to 571 s each on 16 vCPUs (AMD EPYC)."]}